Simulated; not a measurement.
{"formula": "Ba6Au5Bi", "space_group": "Immm", "property": "orbital make-up of the electronic states", "method": {"name": "r²SCAN, with Löwdin's projections of the states", "program": "our DFT code", "known_error": "In our tests on 61 crystals, our DFT code and VASP agreed within 0.05 eV on a centre and 1 point on a share nine times in ten, but another choice of orbitals often changes a share by 10 to 60% of itself, and typically moves a centre by 0.1 eV, or by 0.3 for an early metal's d and 0.7 for a metal's p."}, "notes": ["Our DFT code projects the states on free atoms' orbitals, made orthogonal by Löwdin's method, and our own script averages over energy, so counts and shares are approximate.", "A shell's centre is the mean energy of the middle 80% of its filled states, over all its element's atoms, and its marks are the means around their 10% and 90% points. Its count includes its share of the bonds, so a formally empty shell has one too.", "Energies are from the Fermi level, and states are counted down to −12 eV, or −17 for Ba 5p, Bi 6s and Bi 6p. A shell may have gaps between its marks, so its centre is a mean and needn't be a level. Weight in a distant band can pull a mark far out, and the centre too.", "Densities of states are of both spins, and are converged to about 5%, except beside narrow peaks and in dips. Those at the Fermi level are averaged over about 0.1 eV, so beside a steep edge they take in its tail.", "The rest of the states lies in shells that aren't named, such as most elements' outer s, or in no orbital, as between the atoms. Most metals' empty p shells aren't projected on, so their neighbours' counts and shares take in part of that weight.", "The empty d shell of Ba is projected on for the shares, and not for the counts.", "The d shell of Ba is wide enough to take in part of the neighbours' states, so its weight at the Fermi level can be too high.", "These states are calculated without spin–orbit coupling, which would split Au 5d, Ba 5p and Bi 6p."], "values": {"filled_shells": {"Ba 5p": {"electrons_per_atom": 6.0, "centre_eV": -14.34, "lower_mark_eV": -14.7, "upper_mark_eV": -14.0}, "Au 5d": {"electrons_per_atom": 9.9, "centre_eV": -4.44, "lower_mark_eV": -4.7, "upper_mark_eV": -4.1}, "Bi 6s": {"electrons_per_atom": 1.9, "centre_eV": -10.38, "lower_mark_eV": -11.0, "upper_mark_eV": -9.8}, "Bi 6p": {"electrons_per_atom": 4.8, "centre_eV": -1.74, "lower_mark_eV": -3.6, "upper_mark_eV": -1.1}}, "states_at_the_fermi_level_per_eV_per_atom": 0.73, "mean_states_per_eV_per_atom_in_ranges_from_the_fermi_level": {"−1.5 to 0 eV": 0.32, "−0.3 to 0 eV": 0.7, "0 to 0.3 eV": 0.67, "0 to 1.5 eV": 0.8}, "shares_at_the_fermi_level_percent": {"Ba 5d": 63, "Bi 6p": 4, "Au 5d": 3, "the rest": 31}, "states_at_the_fermi_level_per_eV_per_atom_of_its_element": {"Ba 5d": 0.92, "Au 5d": 0.047, "Bi 6s": 0.025, "Bi 6p": 0.32}}, "structure": {"cell": {"a": 5.699, "b": 8.121, "c": 17.263}, "sites": [["Ba", "4g", 0, 0.2393, 0], ["Ba", "8l", 0, 0.2534, 0.3295], ["Au", "2b", 0, 0.5, 0.5], ["Au", "4i", 0, 0, 0.1676], ["Au", "4j", 0.5, 0, 0.3331], ["Bi", "2c", 0.5, 0.5, 0]], "relaxed_in": "r²SCAN", "starting_structure": "a calculated one from the Alexandria database"}, "ground_state": {"method": "r²SCAN", "program": "our DFT code", "energy_above_hull_meV_per_atom": 56, "magnetic_order": "none"}, "notes_on_the_results": {"notes": ["Within 1.5 eV of the Fermi level the density of states, per eV and atom and averaged over about 0.1 eV, is highest (1.38) at +1.30 eV. It stays above half of that from +0.98 to +1.48 eV. Within 1.5 eV of the Fermi level it is lowest (0.048) at −0.90 eV."]}, "run_times": {"this_property": ["Our DFT code, r²SCAN single point with density of states, 2 runs (12 atoms, 7×7×7 k-mesh, 12×12×12 k-mesh for the density of states): 2.1 to 2.4 min each on 16 vCPUs (Intel Xeon).", "Of these, the runs added for the analysis of the shells (methods run: r²SCAN) used 38 vCPU-minutes.", "Of these, the runs added for the analysis of the Fermi level (methods run: r²SCAN) used 34 vCPU-minutes.", "A calculation may also rest on runs that weren't added for it."]}}